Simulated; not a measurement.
{"formula": "EuIrGe3", "space_group": "I4mm", "property": "cell", "units": {"volume": "Å³ per atom", "a": "Å", "c": "Å"}, "notes": ["A calculated cell leaves out zero-point and thermal expansion, unless its method names them.", "The starting structure is a calculated one from the Materials Project, with 5 atoms in the primitive cell.", "Each ground state has the lowest of a few collinear magnetic orders, which needn't be the real crystal's.", "A method without structure_from relaxed the crystal itself. Its time sums all of its runs on this crystal, with any search of magnetic orders. A method with structure_from starts from that ground state, whose runs its time leaves out, and so does one with relaxed_again_from, which then relaxes the crystal by its own method. Runs on elements and free atoms, which many crystals share, are mostly left out too. Machines differ, so like runs' times can differ severalfold. K-points are counted before symmetry."], "notes_on_several_methods": [{"methods": ["r²SCAN", "r²SCAN+D3", "r²SCAN+D4", "r²SCAN+rVV10"], "note": "r²SCAN puts Eu's filled 4f levels too high, which narrows the gap of a compound of divalent Eu or closes it, and its volume can be 5% too small. It also binds trivalent Eu too weakly, by about 0.6 eV for each Eu atom beyond its usual error, in our test against measurement."}], "calculated": {"the local density approximation": [{"method": "LDA", "program": "our DFT code", "values": {"volume": 18.76, "a": 4.347, "c": 9.924}, "magnetic_order": "antiferromagnetic", "vCPU_hours": 0.3, "longest_run": "Our DFT code, LDA single point (10 atoms, 256 k-points, spin-polarised, light settings): 41 s on 4 vCPUs (Intel Xeon)"}], "GGAs": [{"method": "AM05", "program": "VASP 6.6.1", "values": {"volume": 19.16, "a": 4.381, "c": 9.985}, "magnetic_order": "antiferromagnetic"}, {"method": "BLYP", "program": "our DFT code", "values": {"volume": 21.54, "a": 4.57, "c": 10.312}, "magnetic_order": "antiferromagnetic", "vCPU_hours": 0.7, "longest_run": "Our DFT code, BLYP single point with band energies (10 atoms, 512 k-points, bands at 264 k-points, spin-polarised): 68 s on 16 vCPUs (AMD EPYC)"}, {"method": "PBE", "program": "our DFT code", "values": {"volume": 20.13, "a": 4.456, "c": 10.139}, "magnetic_order": "antiferromagnetic, undecided", "vCPU_hours": 0.48, "longest_run": "Our DFT code, PBE single point (10 atoms, 432 k-points, spin-polarised): 47 s on 4 vCPUs (Intel Xeon)"}, {"method": "PBEsol", "program": "our DFT code", "notes": ["PBEsol puts Eu's filled 4f levels too high, which narrows the gap of a compound of divalent Eu or closes it, and its volume can be 10% too small."], "values": {"volume": 19.25, "a": 4.385, "c": 10.011}, "magnetic_order": "antiferromagnetic", "vCPU_hours": 0.87, "longest_run": "Our DFT code, PBEsol single point with band energies (10 atoms, 512 k-points, bands at 314 k-points, spin-polarised): 1.8 min on 16 vCPUs (Intel Xeon)"}, {"method": "revPBE", "program": "our DFT code", "values": {"volume": 20.5, "a": 4.484, "c": 10.195}, "magnetic_order": "antiferromagnetic, undecided", "vCPU_hours": 0.59, "longest_run": "Our DFT code, revPBE single point with band energies (10 atoms, 432 k-points, bands at 179 k-points, spin-polarised): 58 s on 16 vCPUs (Intel Xeon)"}, {"method": "RPBE", "program": "our DFT code", "values": {"volume": 20.65, "a": 4.495, "c": 10.217}, "magnetic_order": "antiferromagnetic, undecided", "vCPU_hours": 0.38, "longest_run": "Our DFT code, RPBE single point (10 atoms, 432 k-points, spin-polarised): 51 s on 4 vCPUs (Intel Xeon)"}, {"method": "PBEsol, at 300 K with vibrations, on the crystal relaxed again in that", "program": "Our DFT code; the learned potential PET-OMat", "relaxed_again_from": "r²SCAN", "calculation": "quasi-harmonic phonons", "magnetic_order_of_its_ground_state": "antiferromagnetic", "notes": ["Learned potentials only chose its wavevectors and screened its stability."], "values": {"volume": 19.45}, "details": {"volume": "and 19.25 without them"}, "vCPU_hours": 17, "longest_run": "Our DFT code, PBEsol single point (20 atoms, 96 k-points, spin-polarised, 535 eV cutoff): 1.7 min on 16 vCPUs (Intel Xeon)"}], "GGAs with dispersion forces": [{"method": "BEEF-vdW", "program": "VASP 6.6.1", "values": {"volume": 20.5, "a": 4.491, "c": 10.165}, "magnetic_order": "antiferromagnetic, undecided"}, {"method": "optB86b-vdW", "program": "VASP 6.6.1", "values": {"volume": 19.68, "a": 4.429, "c": 10.034}, "magnetic_order": "antiferromagnetic"}, {"method": "optB88-vdW", "program": "VASP 6.6.1", "values": {"volume": 20.16, "a": 4.469, "c": 10.093}, "magnetic_order": "antiferromagnetic, undecided"}, {"method": "PBE+D3", "program": "our DFT code", "values": {"volume": 19.42, "a": 4.397, "c": 10.04}, "magnetic_order": "antiferromagnetic", "vCPU_hours": 0.78, "longest_run": "Our DFT code, PBE+D3 single point with band energies (10 atoms, 512 k-points, bands at 314 k-points, spin-polarised): 81 s on 16 vCPUs (AMD EPYC)"}, {"method": "rev-vdW-DF2", "program": "VASP 6.6.1", "values": {"volume": 19.77, "a": 4.435, "c": 10.053}, "magnetic_order": "antiferromagnetic"}, {"method": "revPBE+D3", "program": "our DFT code", "values": {"volume": 19.15, "a": 4.372, "c": 10.021}, "magnetic_order": "antiferromagnetic", "vCPU_hours": 0.44, "longest_run": "Our DFT code, revPBE+D3 single point (10 atoms, 486 k-points, spin-polarised): 51 s on 4 vCPUs (Intel Xeon)"}, {"method": "rVV10", "program": "VASP 6.6.1", "values": {"volume": 20.75, "a": 4.51, "c": 10.201}, "magnetic_order": "antiferromagnetic"}, {"method": "vdW-DF-cx", "program": "VASP 6.6.1", "values": {"volume": 19.38, "a": 4.401, "c": 10.001}, "magnetic_order": "antiferromagnetic"}, {"method": "vdW-DF2", "program": "VASP 6.6.1", "values": {"volume": 22.48, "a": 4.647, "c": 10.411}, "magnetic_order": "antiferromagnetic, undecided"}, {"method": "vdW-DF3-opt2", "program": "VASP 6.6.1", "values": {"volume": 19.72, "a": 4.431, "c": 10.044}, "magnetic_order": "antiferromagnetic"}], "meta-GGAs": [{"method": "LAK", "program": "VASP 6.6.1", "values": {"volume": 20.32, "a": 4.468, "c": 10.178}, "magnetic_order": "antiferromagnetic"}, {"method": "r²SCAN", "program": "our DFT code", "values": {"volume": 19.7, "a": 4.426, "c": 10.055}, "magnetic_order": "antiferromagnetic", "vCPU_hours": 1.0, "longest_run": "Our DFT code, r²SCAN single point with band energies (10 atoms, 512 k-points, bands at 314 k-points, spin-polarised): 67 s on 16 vCPUs (AMD EPYC)"}, {"method": "r²SCAN", "program": "VASP 6.6.1", "values": {"volume": 19.7, "a": 4.431, "c": 10.037}, "magnetic_order": "antiferromagnetic"}, {"method": "r²SCAN+D3", "program": "our DFT code", "values": {"volume": 19.38, "a": 4.4, "c": 10.008}, "magnetic_order": "antiferromagnetic", "vCPU_hours": 0.62, "longest_run": "Our DFT code, r²SCAN+D3 single point with band energies (10 atoms, 512 k-points, bands at 314 k-points, spin-polarised): 48 s on 16 vCPUs (AMD EPYC)"}, {"method": "r²SCAN+D4", "program": "our DFT code", "values": {"volume": 19.49, "a": 4.409, "c": 10.023}, "magnetic_order": "antiferromagnetic", "vCPU_hours": 0.81, "longest_run": "Our DFT code, r²SCAN+D4 single point with band energies (10 atoms, 512 k-points, bands at 314 k-points, spin-polarised): 60 s on 16 vCPUs (AMD EPYC)"}, {"method": "r²SCAN+rVV10", "program": "our DFT code", "values": {"volume": 19.45, "a": 4.406, "c": 10.018}, "magnetic_order": "antiferromagnetic", "vCPU_hours": 1.1, "longest_run": "Our DFT code, r²SCAN+rVV10 single point with band energies (10 atoms, 512 k-points, bands at 314 k-points, spin-polarised): 1.8 min on 16 vCPUs (Intel Xeon)"}, {"method": "r²SCAN, at 300 K with vibrations", "program": "Our DFT code; the learned potential PET-OMat", "structure_from": "r²SCAN", "calculation": "quasi-harmonic phonons", "magnetic_order_of_its_ground_state": "antiferromagnetic", "notes": ["Learned potentials only chose its wavevectors and screened its stability."], "values": {"volume": 19.91}, "details": {"volume": "and 19.70 without them"}, "vCPU_hours": 29, "longest_run": "Our DFT code, r²SCAN single point (20 atoms, 96 k-points, spin-polarised, 527 eV cutoff): 2.9 min on 16 vCPUs (Intel Xeon)"}], "hybrid functionals": [{"method": "B3LYP", "program": "our DFT code", "values": {"volume": 20.94, "a": 4.533, "c": 10.189}, "magnetic_order": "ferromagnetic, undecided", "vCPU_hours": 9.8, "longest_run": "Our DFT code, B3LYP relaxation (10 atoms, 64 k-points, spin-polarised, 5 steps): 17 min on 16 vCPUs (AMD EPYC)"}, {"method": "HSE06", "program": "our DFT code", "values": {"volume": 19.83, "a": 4.445, "c": 10.037}, "magnetic_order": "ferromagnetic, undecided", "vCPU_hours": 9.1, "longest_run": "Our DFT code, HSE06 relaxation (10 atoms, 64 k-points, spin-polarised, 4 steps): 13 min on 16 vCPUs (AMD EPYC)"}, {"method": "HSE06+D3", "program": "our DFT code", "values": {"volume": 18.88, "a": 4.363, "c": 9.919}, "magnetic_order": "ferromagnetic, undecided", "vCPU_hours": 9.1, "longest_run": "Our DFT code, HSE06+D3 relaxation (10 atoms, 64 k-points, spin-polarised, 5 steps): 18 min on 16 vCPUs (AMD EPYC)"}, {"method": "HSEsol", "program": "our DFT code", "values": {"volume": 19.27, "a": 4.401, "c": 9.948}, "magnetic_order": "antiferromagnetic, undecided", "vCPU_hours": 8.5, "longest_run": "Our DFT code, HSEsol relaxation (10 atoms, 64 k-points, spin-polarised, 4 steps): 13 min on 16 vCPUs (AMD EPYC)"}, {"method": "PBE0", "program": "our DFT code", "values": {"volume": 19.83, "a": 4.445, "c": 10.034}, "magnetic_order": "ferromagnetic, undecided", "vCPU_hours": 10, "longest_run": "Our DFT code, PBE0 relaxation (10 atoms, 64 k-points, spin-polarised, 4 steps): 19 min on 16 vCPUs (AMD EPYC)"}, {"method": "r²SCAN0", "program": "our DFT code", "values": {"volume": 19.61, "a": 4.431, "c": 9.989}, "magnetic_order": "ferromagnetic, undecided", "vCPU_hours": 13, "longest_run": "Our DFT code, r²SCAN0 relaxation (10 atoms, 64 k-points, spin-polarised, 5 steps): 19 min on 16 vCPUs (AMD EPYC)"}, {"method": "r²SCANh", "program": "our DFT code", "values": {"volume": 19.66, "a": 4.433, "c": 10.005}, "magnetic_order": "antiferromagnetic, undecided", "vCPU_hours": 11, "longest_run": "Our DFT code, r²SCANh relaxation (10 atoms, 64 k-points, spin-polarised, 4 steps): 13 min on 16 vCPUs (AMD EPYC)"}]}, "without_a_value": [{"methods": ["SCAN in VASP"], "why": "Our set-up doesn't run it."}, {"methods": ["revTPSS in VASP"], "why": "Our set-up doesn't run it."}, {"methods": ["MS2 in VASP"], "why": "Our set-up doesn't run it."}, {"methods": ["OFR2 in VASP"], "why": "Our set-up doesn't run it."}, {"methods": ["AFQMC on the volume, on r²SCAN in our DFT code"], "why": "Our set-up doesn't run it: AFQMC isn't set up for Eu, for want of an atomic dataset with which its Hartree–Fock and RPA parts are known to be sound."}]}